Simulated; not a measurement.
{"formula": "LiMgAlH6", "space_group": "P321", "property": "Bader charges", "method": {"name": "r²SCAN, with Bader's analysis of the density", "program": "our DFT code", "known_error": "In our tests on over 100 crystals, our DFT code's and VASP's mean charges of an element differed by 0.01 e in the median, and by about 0.3 e at most, in perchlorates, where our DFT code's match a calculation with all the electrons."}, "notes": ["A Bader charge is not an oxidation state: in a salt it's usually smaller, and in an alloy it also counts how the atoms share the space.", "Our own script averages the atoms' charges, and gives any maximum of the density on a bond between two like atoms of a non-metal or metalloid to those atoms.", "The remaining notes are on the crystal's structure and ground state.", "The gap in r²SCAN is typically 20 to 30% too narrow, by our tests."], "structure": {"cell": {"a": 7.949, "c": 4.348}, "sites": [["Li", "3e", 0.2955, 0, 0], ["Mg", "3f", 0.6374, 0, 0.5], ["Al", "1b", 0, 0, 0.5], ["Al", "2d", "1/3", "2/3", 0.0034], ["H", "6g", 0.0941, 0.8852, 0.2812], ["H", "6g", 0.127, 0.5461, 0.2294], ["H", "6g", 0.2222, 0.7625, 0.7789]], "relaxed_in": "r²SCAN", "starting_structure": "a calculated one from the Materials Project"}, "values": {"mean_charges_e": {"Li": 0.88, "Mg": 1.69, "Al": 2.38, "H": -0.83}, "mean_basin_volumes_Å3": {"Li": 3.4, "Mg": 5.9, "Al": 4.4, "H": 10.9}}, "ground_state": {"method": "r²SCAN", "program": "our DFT code", "energy_above_hull_meV_per_atom": 0, "magnetic_order": "none"}, "run_times": {"this_property": ["Our DFT code, r²SCAN single point with Bader charges (27 atoms, 243 k-points): 7 s on 16 vCPUs (AMD EPYC)."]}}